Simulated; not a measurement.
{"formula": "PbTi2O6", "space_group": "C2/m", "property": "dielectric response", "method": {"name": "r²SCAN perturbation theory, at 0 K", "program": "dft", "known_error": "In our tests of r²SCAN on salts of Pb or Bi, without spin–orbit coupling, the static permittivity was typically 17% from the measured one and up to 68% (12 crystals), and no electronic permittivity under 10 was compared with a measurement."}, "notes": ["The indices and the reflectance, at normal incidence, hold well below the gap and above the vibrations, and the polarisability is by Clausius and Mossotti's relation. A single permittivity is a mean over directions, and the single index and the reflectance follow from the mean electronic permittivity. The principal indices are listed lowest first, and the birefringence is their spread.", "Tensors have x along a and y in the plane of a and b, and a Born tensor is that of the atom at its site's listed position, with a row for each direction of the field. An element's sites are numbered in the structure's order.", "The listed frequencies are harmonic, at Γ and transverse, with each degenerate set given once. Stability away from Γ wasn't calculated.", "The remaining notes are on the crystal's structure and ground state.", "The gap in r²SCAN is typically 20 to 30% too narrow, by our tests."], "caution": "Some of these results are doubtful; see the notes after them.", "structure": {"cell": {"a": 9.827, "b": 3.657, "c": 6.711, "beta": 115.84}, "sites": [["Pb", "2a", 0, 0, 0], ["Ti", "4i", 0.177, 0, 0.6155], ["O", "4i", 0.0156, 0, 0.6932], ["O", "4i", 0.2899, 0, 0.4145], ["O", "4i", 0.3484, 0, 0.8946]], "relaxed_in": "r²SCAN", "starting_structure": "a calculated one, made by putting other elements into a structure from the Materials Project or the Crystallography Open Database and relaxing it with the learned potential PET-OMat"}, "values": {"static_permittivity": 33.4, "electronic_permittivity": 6.5, "ionic_permittivity": 26.9, "refractive_index": 2.55, "principal_refractive_indices": [2.45, 2.552, 2.645], "birefringence": 0.195, "reflectance_below_the_gap": 0.191, "electronic_polarisability_Å3_per_formula_unit": 16.8, "static_permittivity_tensor": [[35.1, 0, 15.6], [0, 31.0, 0], [15.6, 0, 34.0]], "electronic_permittivity_tensor": [[6.01, 0, 0.08], [0, 6.99, 0], [0.08, 0, 6.5]], "born_charges_e": [{"site": "Pb", "mean": 4.89, "tensor": [[4.15, 0, -0.83], [0, 5.29, 0], [0.25, 0, 5.24]]}, {"site": "Ti", "mean": 6.01, "tensor": [[6.18, 0, 1.17], [0, 6.63, 0], [0.12, 0, 5.23]]}, {"site": "O1", "mean": -2.79, "tensor": [[-4.11, 0, 0.37], [0, -1.23, 0], [0.54, 0, -3.04]]}, {"site": "O2", "mean": -3.12, "tensor": [[-1.93, 0, 0.24], [0, -5.69, 0], [0.57, 0, -1.74]]}, {"site": "O3", "mean": -2.55, "tensor": [[-2.21, 0, -1.36], [0, -2.36, 0], [-1.36, 0, -3.06]]}], "infrared_active_frequencies_cm-1": [103, 119, 207, 251, 253, 302, 358, 399, 417, 525, 553, 642], "permittivity_that_each_adds": [0.38, 7.84, 1.92, 2.91, 3.55, 2.69, 2.1, 0.96, 1.31, 1.97, 0.85, 0.41], "other_optical_frequencies_cm-1": [192, 202, 224, 226, 293, 324, 340, 463, 492, 564, 679, 722], "highest_polar_longitudinal_frequency_cm-1": 809}, "ground_state": {"method": "r²SCAN", "program": "dft", "energy_above_hull_meV_per_atom": 17, "magnetic_order": "none"}, "notes_on_the_results": {"notes": ["The k-mesh may be coarse for the vibrations. It wasn't refined further, since a small error in their forces would change the static permittivity by under 4%.", "Of the 26.9 that the ions add to the mean permittivity, 7.84 comes from the vibration at 119 cm⁻¹ (kinetic energy 50% O, 39% Pb and 11% Ti), 3.55 from that at 253 cm⁻¹ (75% O and 25% Ti) and 2.91 from that at 251 cm⁻¹ (83% O and 15% Ti). The lowest vibration that adds 0.1 or more is at 103 cm⁻¹ (45% Pb, 38% Ti and 18% O), and adds 0.38. The polar vibrations' mean frequency, weighted by what each adds and taken over inverse squares, is 182 cm⁻¹.", "The lowest optical vibration's kinetic energy is 45% Pb, 38% Ti and 18% O, and the highest one's 94% O.", "With so narrow a gap the electronic permittivity can be far off.", "The structure's symmetry forbids piezoelectricity."]}, "run_times": {"this_property": ["r²SCAN DFPT Γ-point phonons, permittivity and Born charges with their ground state (9 atoms, 144 k-points, further k-points of its own for the field's response): 31 s on 16 vCPUs (AMD EPYC)."]}}